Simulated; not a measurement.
{"formula": "HgCdTeSe", "space_group": "R3m", "property": "point defect", "of": {"defect": "Li on Cd's site"}, "method": {"name": "r²SCAN+rVV10 supercell at one k-point, searched from several starting structures in PBEsol, corrected for its size, and set against HSE06's band edges", "program": "VASP 6.6.1, with our DFT code for the band edges and the permittivity, and pydefect 0.10.1 for the correction", "known_error": "Twenty-four acceptors' levels were 0.26 eV from measured ones on average, and mostly too deep; formation energies were 0.5 eV off for Schottky and Frenkel pairs, nearly all in halides, and a like calculation of neutral oxygen vacancies was 0.8 eV off; those tests had no host whose gap r²SCAN closes."}, "notes": ["Charges from +1 to −1 were calculated, in a supercell of 48 atoms whose images lie 11.8 Å apart. There, at one mean-value k-point, away from Γ, VASP relaxed ten defect structures with PBEsol, and then, with r²SCAN+rVV10, the best at each charge that the defect held. A relaxation stops, often at its first step in the second functional, once it is predicted to gain under 4 meV more in the first or 8 meV in the second, and that gain is counted. One that runs out of steps may have up to 50 meV left. The size correction (after Kumagai and Oba) uses a static permittivity of 13.4 to 15.1 by axis, from our DFT code's perturbation theory with r²SCAN. That functional gives this crystal next to no gap, so the permittivity is a rough one, from a coarse k-mesh that avoids the points of high symmetry."], "caution": "Some of these results are doubtful; see the notes after them.", "structure": {"cell": {"a": 4.474, "c": 21.856}, "sites": [["Hg", "3a", 0, 0, 0], ["Cd", "3a", 0, 0, 0.4892], ["Te", "3a", 0, 0, 0.6189], ["Se", "3a", 0, 0, 0.122]], "relaxed_in": "r²SCAN+rVV10", "starting_structure": "a calculated one from the Alexandria database"}, "values": {"host_band_gap_eV": 0.4, "stable_charges": [0, -1], "transition_levels": [{"charges": "0/-1", "above_valence_band_eV": 0.03, "below_conduction_band_eV": 0.38, "kind": "shallow acceptor"}], "formation_energy_with_fermi_level_at_valence_band_top_eV": {"0": 0.35, "-1": 0.38}, "formation_energy_with_fermi_level_in_mid_gap_eV": 0.17, "growth_for_these_energies": {"favours_the_defect": "most", "chemical_potentials_from_elements_at_0_K_eV": {"Li": -2.04, "Cd": -1.27}, "in_equilibrium_with": ["the phases into which the crystal would decompose, in its place", "elemental Te", "solid CdSe from the Materials Project", "solid HgTe from the Materials Project", "solid HgSe from the Materials Project", "solid Li₂Se from the Materials Project"]}}, "ground_state": {"method": "r²SCAN+rVV10", "program": "our DFT code", "energy_above_hull_meV_per_atom": 41, "magnetic_order": "none"}, "notes_on_the_results": {"notes": ["Aligned by the mean electrostatic potential, HSE06's valence-band top lies 0.19 eV below r²SCAN+rVV10's, and its conduction-band bottom 0.21 eV above r²SCAN+rVV10's, whose gap is 0.00 eV with the supercell's settings. Since its bands meet or nearly do, r²SCAN+rVV10's edges needn't be the same states as HSE06's, so whatever rests on them is rough. Spin–orbit coupling is left out, and may narrow that gap by up to a few tenths of an eV. Unless it is said below, a deep level stays put while those edges move, so its depth changes by that edge's shift.", "The level (0/−1) is shallow: no deeper state of its hole was found by a search that began in PBEsol, and a hydrogen-like model with a calculated band mass of 0.4 free-electron masses binds it by roughly 0.026 eV.", "At a charge of −1, it has 3 Se at 2.62 Å and 1 Te at 2.82 Å, where Cd had 3 Se at 2.69 Å and 1 Te at 2.83 Å.", "These energies put the crystal 41 meV per atom above its competing phases of other formulas, so it is taken as level with them, which narrows the chemical potentials' range or fixes them.", "With the Fermi level at the valence-band top, the formation energy is 1.85 eV at a charge of +1. By these runs that charge is never stable, and in a larger cell the defect may not keep it.", "With the Fermi level less than 0.03 eV below the conduction-band bottom its energy is below zero, so it would form until it had pushed the Fermi level back.", "With so narrow a gap in r²SCAN the bands are far from parabolic, so the band mass is rough, and so is a shallow level's depth. Only the nearest neighbours are listed, so longer bonds may be left out.", "The remaining notes are on the crystal's structure and ground state.", "The ground state's bands, in r²SCAN+rVV10, touch or overlap only slightly, and that functional can close a real gap."]}, "run_times": {"this_property": ["Our DFT code, r²SCAN single point, 2 runs (4 atoms): 7 s (108 k-points) and 29 s (1,728 k-points) on 4 vCPUs (AMD EPYC).", "Our DFT code, r²SCAN single point with band energies, 2 runs (4 atoms, 392 k-points): 11 s (bands at 3 k-points) and 26 s (bands at 180 k-points) on 4 vCPUs (AMD EPYC).", "Our DFT code, r²SCAN single point with band energies (4 atoms, 392 k-points, bands at 663 k-points): 16 s on 16 vCPUs (AMD EPYC).", "Our DFT code, HSE06 single point (4 atoms, 108 k-points): 21 s on 16 vCPUs (AMD EPYC).", "Our DFT code, HSE06 single point with band energies (4 atoms, 108 k-points, bands at 3 k-points): 17 s on 16 vCPUs (Intel Xeon 6975P-C).", "Our DFT code, r²SCAN single point with band energies (4 atoms, 196 k-points, bands at 4 k-points): 5 s on 4 vCPUs (Intel Xeon 6975P-C).", "Our DFT code, r²SCAN DFPT permittivity and Born charges with their ground state (4 atoms, 64 k-points): 6.3 min on 4 vCPUs (Intel Xeon Platinum 8124M).", "Our DFT code, r²SCAN DFPT Γ-point phonons with their ground state (4 atoms, 64 k-points): 31 s on one H100 GPU.", "pydefect, finite-size charge corrections, 9 runs: 2 to 3 s each on 4 vCPUs (AMD EPYC), summing to 21 s.", "Its runs, timed or not, include those on the perfect crystal, and any on an element, but not those behind its hull of competing phases."]}}